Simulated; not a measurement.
{"material": "amorphous SiO₂/largely crystalline HfO₂ with an oxide layer of 75% Dy and 25% Cs", "family": "dipole layers between amorphous silica and largely crystalline hafnia", "design": {"dopant": "Dy", "codopant": "Cs", "share": 25}, "added_cations_1e14_per_cm2": {"Cs": 1.81, "Dy": 5.44}, "method": "Learned potentials made this structure. NEP89 quenched the two films, and PET-MAD relaxed them, and then, with every mass set to 25 u, melted the middle of the stack at 5000 K, held it at 3200 K for 4.5 ps, cooled it to 1400 K in 9 ps and then to 100 K, and relaxed it. r²SCAN in our DFT code at 500 eV (PAW, Γ point, dipole correction) then relaxed it for up to 12 steps, towards 0.12 eV/Å. Atoms tagged 0 stayed where the potentials put them, and those tagged 2 moved as one body. The undoped stacks' and crystalline oxides' values were calculated beforehand in our DFT code, with the same PAW files. A threshold shift is the vacuum step of a blank, which is the same stack with a layer of HfO₂, less this stack's. The learned potential is poor for open 4f shells, so it melted Y in place of Dy, and only the DFT relaxation tells the two apart. There Dy is trivalent, with its 4f electrons held in the core, so their levels are left out of the gap.", "check_against_measurements": "This method missed its check: for six elements, differences between mean shifts were 0.32 V off, where 0.25 was allowed and predicting no change gives 0.44. That supports a large change's direction, and not its size. The other quantities are unchecked. No measured shift was compared for Cs. Measured with Dy alone, in other stacks: about −0.25 V from a 1 nm cap, of which an unknown share reached the interface (Van Elshocht et al., Journal of Vacuum Science and Technology B 27, 209, 2009).", "limits": "There is no silicon channel, gate metal or fixed charge, and the layer was put at the interface by hand. The potentials have no explicit long-range electrostatics. PET-MAD's energies favour large dipoles more than r²SCAN's do, so it probably exaggerates differences between layers. The slab's free faces can set its gap. The melt's height is fixed by an assumed volume for each oxide, which the added thickness mostly repeats.", "note": "This is one small glass. Its step scatters from glass to glass by 0.6 to 1.2 V, depending on the layer, so only the mean of many is a prediction. A state's shares are as our DFT code divides it among the atoms, and another division would give other shares.", "caution": "Some of these results are doubtful; see the notes after them.", "zero_of_the_shifts": "The blank only adds HfO₂ to HfO₂, which should shift nothing, yet its vacuum step lies 0.26 ± 0.05 V from that of the stack with no layer, for an unknown cause. So the zero of these shifts is unsure by about that much, and those from the blank were mostly more negative than the measured ones.", "threshold_shift_of_all_cells_V": {"mean": -0.76, "standard_error": 0.079, "cells": 125, "mean_from_the_stack_with_no_layer": -0.489}, "r2SCAN": {"vacuum_step_hafnia_less_silica_eV": -0.004, "slab_gap_eV": 4.085, "highest_filled_state_shares": {"Si": 0.0, "O": 0.95, "Hf": 0.02, "Dy": 0.03, "Cs": 0.0}, "lowest_empty_state_shares": {"Si": 0.01, "O": 0.42, "Hf": 0.56, "Dy": 0.0, "Cs": 0.0}, "threshold_shift_V": -2.138, "largest_force_left_eV_per_angstrom": 0.075, "dopants": {"Cs": {"effective_coordination_number": 7.95, "oxygen_bond_angstrom": 3.267, "share_of_its_oxygens_on_Si": 0.83, "share_of_its_oxygens_on_Hf": 0.17}, "Dy": {"effective_coordination_number": 4.91, "oxygen_bond_angstrom": 2.238, "share_of_its_oxygens_on_Si": 0.3, "share_of_its_oxygens_on_Hf": 0.61}}, "Si_O_Si_bridges": 43, "oxygens_on_one_Si": 10, "O_O_bonds": 0}, "structure_from_the_learned_potentials": {"cell_angstrom": [10.5, 10.5, 29.0], "elements": "Si Si O O O Si O Si Si O O Si O O Si O O O O O O Si O O Si Si Si Si O O O Si O O O O Si O Si O O O O O Si O O O Si O O Si O Si O O Si O O O Si O Si O O O O O Si O Si O Hf O Hf O O O O O O O O O Hf Hf Hf Hf O O O O O O O Hf Hf Hf O O O O O Hf Hf O O O O Hf O Hf O O O Hf O Hf Hf O Hf O O Hf O O O O Hf Hf Hf O Hf O O O O O Hf O Hf O O O O O O Dy O O Dy Cs O O O Dy Cs O Dy Dy Dy O", "tags": "110100111011100001001011010000100110001000000011011111000101111100111011111111111121212121222112112221222221222212122122121212212121112121111222111111111111111111", "positions_angstrom": [[9.305, 5.548, 12.2], [5.762, 7.56, 9.367], [6.332, 1.3, 5.045], [0.967, 1.202, 13.784], [5.314, 8.679, 8.252], [4.929, 1.329, 5.899], [4.061, 2.208, 11.383], [7.65, 3.947, 10.374], [0.994, 0.348, 12.451], [9.841, 3.925, 6.772], [6.049, 3.681, 10.488], [0.673, 7.962, 16.541], [1.411, 3.343, 11.244], [1.359, 10.039, 5.292], [8.41, 9.022, 7.239], [3.289, 8.158, 5.472], [5.456, 6.79, 6.268], [7.996, 5.304, 11.234], [3.045, 9.826, 7.485], [9.927, 9.384, 6.81], [4.531, 6.646, 9.864], [8.284, 3.799, 7.234], [2.334, 1.423, 9.623], [8.536, 1.398, 13.473], [10.483, 0.13, 5.937], [9.413, 8.538, 12.833], [7.74, 1.018, 5.819], [6.879, 6.454, 6.963], [4.402, 2.863, 5.979], [0.426, 1.409, 6.807], [0.263, 1.055, 11.095], [3.821, 6.833, 6.251], [3.861, 0.31, 5.208], [5.353, 4.082, 13.055], [9.331, 4.424, 13.367], [8.003, 7.577, 6.634], [0.567, 2.962, 7.198], [3.082, 6.84, 7.729], [1.023, 2.211, 10.18], [7.867, 2.301, 6.806], [8.279, 9.181, 8.831], [9.19, 0.723, 5.066], [6.716, 6.516, 8.582], [3.444, 5.372, 5.624], [4.472, 10.071, 8.258], [1.948, 3.514, 6.624], [6.365, 1.878, 12.404], [4.328, 10.422, 9.839], [2.856, 9.693, 5.854], [9.495, 6.919, 13.083], [8.443, 2.715, 11.09], [3.48, 5.793, 8.962], [6.479, 8.361, 10.556], [7.897, 1.467, 12.014], [8.104, 3.951, 8.826], [0.556, 2.949, 8.816], [3.469, 4.04, 6.574], [2.069, 8.75, 16.499], [7.447, 10.14, 6.601], [8.437, 9.143, 13.915], [5.364, 3.046, 11.852], [2.535, 0.07, 11.854], [1.512, 4.954, 11.386], [0.024, 5.566, 11.109], [3.98, 4.497, 8.079], [5.157, 0.792, 7.432], [2.323, 5.483, 10.028], [7.737, 0.209, 10.989], [3.384, 0.903, 10.744], [7.414, 4.981, 6.538], [7.85, 9.228, 10.41], [8.995, 8.486, 11.232], [7.841, 6.298, 19.784], [4.563, 2.332, 18.083], [7.814, 1.114, 19.866], [1.905, 3.496, 16.014], [6.009, 0.004, 19.982], [7.668, 4.934, 18.136], [4.321, 7.782, 18.285], [6.475, 1.872, 15.517], [6.071, 5.252, 20.149], [9.465, 2.495, 20.155], [2.52, 9.502, 23.946], [6.06, 7.773, 20.223], [2.518, 2.817, 22.421], [5.013, 0.938, 16.512], [6.018, 8.066, 22.427], [9.533, 9.106, 18.677], [4.268, 6.663, 21.941], [5.974, 2.555, 20.326], [9.52, 9.498, 23.951], [7.768, 9.185, 22.134], [2.518, 1.441, 23.893], [9.679, 5.27, 19.592], [7.886, 10.174, 18.345], [4.27, 0.152, 23.518], [2.6, 9.072, 18.557], [9.357, 3.136, 17.79], [2.519, 6.692, 23.896], [0.769, 9.185, 22.131], [0.772, 6.664, 21.94], [7.794, 7.613, 18.215], [0.768, 3.935, 22.128], [6.019, 2.818, 22.421], [7.77, 0.151, 23.519], [2.516, 4.25, 23.947], [7.767, 6.665, 21.94], [0.681, 7.551, 18.213], [4.268, 1.414, 21.937], [7.769, 5.401, 23.52], [0.771, 1.413, 21.935], [9.519, 2.817, 22.421], [7.523, 2.339, 18.259], [6.02, 4.246, 23.95], [9.575, 0.004, 20.167], [4.268, 5.401, 23.522], [7.77, 1.413, 21.936], [6.074, 9.052, 18.504], [0.77, 5.401, 23.519], [9.519, 6.688, 23.894], [0.789, 1.204, 19.831], [4.269, 3.936, 22.133], [0.799, 10.222, 18.335], [9.519, 8.067, 22.425], [2.519, 7.821, 20.235], [4.272, 9.188, 22.13], [9.519, 1.437, 23.889], [3.349, 0.832, 15.667], [2.52, 8.068, 22.424], [4.259, 1.162, 19.858], [0.77, 0.152, 23.517], [2.384, 5.351, 19.546], [4.304, 6.388, 19.723], [0.782, 2.491, 18.243], [6.018, 9.495, 23.955], [9.503, 7.783, 20.285], [9.52, 4.248, 23.948], [2.621, 2.544, 20.202], [6.075, 3.822, 18.699], [2.563, 0.021, 20.059], [0.741, 6.387, 19.901], [6.02, 1.436, 23.888], [7.77, 3.936, 22.131], [6.016, 6.687, 23.896], [6.15, 9.748, 16.487], [4.25, 10.286, 18.214], [1.946, 5.3, 12.877], [1.28, 1.341, 15.895], [0.463, 6.637, 15.681], [9.764, 8.815, 16.538], [0.69, 4.704, 14.678], [1.07, 8.494, 9.637], [0.347, 9.353, 12.698], [9.514, 1.605, 16.469], [9.556, 4.39, 16.29], [8.113, 0.219, 15.415], [4.268, 6.528, 14.772], [6.934, 5.388, 15.269], [2.68, 3.705, 18.107], [7.2, 3.553, 14.241], [8.411, 6.252, 16.353], [4.513, 4.999, 18.16]]}, "structure_after_r2SCAN": {"cell_angstrom": [10.5, 10.5, 29.0], "elements": "Si Si O O O Si O Si Si O O Si O O Si O O O O O O Si O O Si Si Si Si O O O Si O O O O Si O Si O O O O O Si O O O Si O O Si O Si O O Si O O O Si O Si O O O O O Si O Si O Hf O Hf O O O O O O O O O Hf Hf Hf Hf O O O O O O O Hf Hf Hf O O O O O Hf Hf O O O O Hf O Hf O O O Hf O Hf Hf O Hf O O Hf O O O O Hf Hf Hf O Hf O O O O O Hf O Hf O O O O O O Dy O O Dy Cs O O O Dy Cs O Dy Dy Dy O", "tags": "110100111011100001001011010000100110001000000011011111000101111100111011111111111121212121222112112221222221222212122122121212212121112121111222111111111111111111", "positions_angstrom": [[9.439, 5.51, 12.189], [5.751, 7.555, 9.364], [6.332, 1.3, 5.045], [1.095, 1.033, 13.703], [5.314, 8.679, 8.252], [4.929, 1.329, 5.899], [4.118, 2.16, 11.476], [7.686, 3.904, 10.377], [1.076, 0.241, 12.348], [9.841, 3.925, 6.772], [6.094, 3.626, 10.505], [1.386, 7.912, 16.044], [1.367, 3.38, 11.233], [1.359, 10.039, 5.292], [8.41, 9.022, 7.239], [3.289, 8.158, 5.472], [5.456, 6.79, 6.268], [8.078, 5.21, 11.301], [3.045, 9.826, 7.485], [9.927, 9.384, 6.81], [4.521, 6.636, 9.866], [8.284, 3.799, 7.234], [2.443, 1.534, 9.626], [8.79, 1.394, 13.297], [10.483, 0.13, 5.937], [9.504, 8.463, 12.758], [7.74, 1.018, 5.819], [6.879, 6.454, 6.963], [4.402, 2.863, 5.979], [0.426, 1.409, 6.807], [0.352, 1.006, 11.02], [3.821, 6.833, 6.251], [3.861, 0.31, 5.208], [5.554, 3.984, 13.079], [9.678, 4.333, 13.245], [8.003, 7.577, 6.634], [0.567, 2.962, 7.198], [3.082, 6.84, 7.729], [1.071, 2.222, 10.167], [7.867, 2.301, 6.806], [8.279, 9.181, 8.831], [9.19, 0.723, 5.066], [6.716, 6.516, 8.582], [3.444, 5.372, 5.624], [4.472, 10.071, 8.258], [1.948, 3.514, 6.624], [6.483, 1.751, 12.321], [4.39, 10.444, 9.823], [2.856, 9.693, 5.854], [9.541, 6.858, 13.139], [8.512, 2.648, 10.985], [3.494, 5.795, 8.928], [6.478, 8.328, 10.565], [8.021, 1.396, 11.924], [8.104, 3.951, 8.826], [0.556, 2.949, 8.816], [3.469, 4.04, 6.574], [2.776, 8.711, 16.035], [7.447, 10.14, 6.601], [8.579, 9.152, 13.815], [5.466, 2.952, 11.887], [2.601, -0.03, 11.74], [1.569, 4.992, 11.252], [0.097, 5.681, 11.055], [3.98, 4.497, 8.079], [5.157, 0.792, 7.432], [2.252, 5.452, 9.839], [7.878, 0.11, 10.958], [3.449, 0.911, 10.736], [7.414, 4.981, 6.538], [7.889, 9.13, 10.408], [9.005, 8.297, 11.183], [8.458, 6.263, 19.286], [5.163, 2.282, 17.647], [8.475, 1.049, 19.374], [2.485, 3.383, 15.653], [6.69, -0.076, 19.443], [8.26, 4.951, 17.688], [4.985, 7.748, 17.829], [7.002, 1.948, 15.372], [6.711, 5.169, 19.713], [10.132, 2.426, 19.733], [3.194, 9.394, 23.46], [6.765, 7.68, 19.711], [3.192, 2.71, 21.934], [5.476, 0.88, 16.074], [6.691, 7.959, 21.94], [10.195, 9.049, 18.163], [4.942, 6.556, 21.454], [6.608, 2.458, 19.85], [10.193, 9.39, 23.464], [8.441, 9.078, 21.647], [3.191, 1.334, 23.407], [10.364, 5.161, 19.042], [8.582, 10.176, 17.753], [4.944, 0.045, 23.032], [3.252, 8.995, 18.097], [10.011, 3.291, 17.533], [3.192, 6.584, 23.409], [1.442, 9.077, 21.644], [1.445, 6.557, 21.453], [8.474, 7.614, 17.703], [1.442, 3.828, 21.641], [6.692, 2.711, 21.934], [8.443, 0.043, 23.033], [3.19, 4.142, 23.461], [8.44, 6.558, 21.454], [1.363, 7.528, 17.729], [4.941, 1.306, 21.45], [8.442, 5.294, 23.033], [1.444, 1.306, 21.448], [10.192, 2.71, 21.934], [8.217, 2.376, 17.889], [6.693, 4.139, 23.463], [10.235, -0.08, 19.648], [4.942, 5.294, 23.035], [8.443, 1.306, 21.45], [6.725, 9.003, 17.982], [1.443, 5.293, 23.032], [10.192, 6.581, 23.407], [1.453, 1.138, 19.366], [4.942, 3.828, 21.646], [1.468, 10.239, 17.784], [10.192, 7.96, 21.938], [3.176, 7.733, 19.756], [4.945, 9.08, 21.643], [10.192, 1.33, 23.403], [3.853, 0.857, 15.166], [3.193, 7.96, 21.937], [4.903, 1.09, 19.395], [1.443, 0.045, 23.03], [3.034, 5.286, 19.083], [4.956, 6.32, 19.246], [1.431, 2.489, 17.869], [6.692, 9.388, 23.468], [10.164, 7.694, 19.776], [10.193, 4.14, 23.461], [3.294, 2.457, 19.738], [6.704, 3.776, 18.249], [3.193, -0.074, 19.6], [1.393, 6.319, 19.412], [6.693, 1.328, 23.401], [8.443, 3.828, 21.644], [6.689, 6.579, 23.409], [6.688, 9.734, 16.037], [4.848, 10.244, 17.753], [2.26, 5.395, 12.602], [1.78, 1.228, 15.734], [1.217, 6.609, 15.165], [10.478, 8.774, 16.033], [1.225, 4.544, 14.412], [1.047, 8.427, 9.568], [0.439, 9.231, 12.502], [10.107, 1.773, 16.15], [10.242, 4.574, 16.056], [8.64, 0.322, 15.285], [4.839, 6.787, 14.226], [7.425, 5.435, 14.942], [3.343, 3.648, 17.662], [7.544, 3.562, 14.035], [9.025, 6.341, 15.811], [5.161, 4.965, 17.7]]}, "notes_on_the_results": {"known_limit": "Where our DFT code holds a lanthanide's 4f shell in the core, it uses pslibrary's PAW files with an added f projector. That projector was set by agreement with VASP, so a repeat in VASP isn't wholly independent. "}, "run_times": ["melt and quench of 2 cells with the learned potential PET-MAD, 64 runs (162 atoms): 1,912 to 5,877 s each on 4 vCPUs (AMD EPYC, Intel Xeon).", "r²SCAN relaxation in our DFT code, 126 runs (162 atoms): 134 to 1,678 s each on 16 vCPUs (AMD EPYC, Intel Xeon).", "HSE06 single point in our DFT code, 4 runs (162 atoms): 499 to 772 s each on 16 vCPUs (AMD EPYC)."]}